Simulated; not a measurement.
{"fragment": "AlH(CH3)", "formula": "AlCH4", "covered_by": "iPr-amd*, 2 in the cell, or 1.1 a nm²", "abbreviations": {"iPr-amd": "N,N'-diisopropylacetamidinate, C8H17N2"}, "face": "θ-CuAl₂(001)", "about": "Part of a network of reactions for the thermal atomic layer deposition of CuAl2 on itself. The slab was cut from the crystal at rev-vdW-DF2's lattice (a = 6.044, c = 4.870 Å), and is 7.1 Å thick, with its lowest 55% of atoms held and Al outermost. In rev-vdW-DF2 it had the lowest surface energy of 29 endings of 9 low-index faces that aren't polar, each in its smallest cell, at chemical potentials midway between those of the film's equilibria with its two neighbouring solids. In rev-vdW-DF2's tests of this slab with Cl, CO and an adatom, a finer k-mesh than the energies' moved an energy of adsorption by up to 0.07 eV (5.8%), a wider cell (where the site was the same) by 0.02 eV (1.8%), and more held layers by 0.10 eV (8.0%), where the percentages are of those energies' mean size. The film is taken to be this form of the crystal, though it may grow in another, or be amorphous.", "method": "Plane-wave PAW DFT in our DFT code. rev-vdW-DF2 made the structures and vibrations, from starts that learned potentials proposed, and r²SCAN+rVV10, optB88-vdW and RPBE are single points on those structures. optB88-vdW is close kin to rev-vdW-DF2, so their agreement shows little. RPBE has no dispersion, so it binds large fragments too weakly, to the slab and to each other. A star marks what is adsorbed. Energies are electronic, with no zero-point energy unless they say so. PET-MAD ran with D3 dispersion. The slab is Al80Cu30, with its lowest 60 atoms held, in a cell of 1.83 nm² by 25 Å, with a dipole correction. Its k-mesh is 2×2 shifted for structures and 3×3 for energies, which are extrapolated from a Gaussian smearing of 0.2 eV. Each energy had a search for lower electronic states. rev-vdW-DF2's also tested for a magnet, and the other methods have spin only where it found one. In a bond or a structure the slab's atoms are marked (s) and the layer's (l), and z is from the slab's highest atom under the layer alone. Atoms count as bonded within 1.22 times the sum of their covalent radii plus 0.1 Å, and hollows of different stacking aren't told apart. Wavenumbers are with the slab held still, so by the reduced mass the stretch of a bond to one of its atoms is too low, by up to about half where that atom is much the lighter. The layer is held still too, so the stretch of a heavy atom's bond to one of its light atoms can be several times too low. The layer's copies are spectators, and whatever the equation names is added to them. Every structure has that same count, which stay whole on the slab but are arranged anew, and its energy is taken against the layer alone, as its own search arranged it, which needn't be the lowest way. What is added can squeeze the spectators into the rest of a small cell, which can cost more than on a wide face at this coverage. Only a metal atom that is added, bare or in a complex, may bond to spectators, and not if one of its ligands is their like. Any other bond to one counts as another species, and so as another step. Whether such a layer would form, or last at a process's temperature, isn't tested here.", "the_layer_alone_in_rev-vdW-DF2": {"copies_by_their_bonds": {"N to 1 Al (×2)": 2}}, "known_errors": ["Against 9 binding energies of H, O and small molecules on Ru, Rh and Ir, derived from measurements, the mean absolute error was 0.33 eV (29% of the mean size) in rev-vdW-DF2, 0.49 (43%) in r²SCAN+rVV10, 0.33 (29%) in optB88-vdW and 0.29 (25%) in RPBE. In rev-vdW-DF2, all of them were too strong. RPBE's error is mostly that of NH₃ and two alkanes, which it binds too weakly or not at all. In rev-vdW-DF2, 7 differences between them of over 0.2 eV (0.61 on average) were 25% off, and 100% had the right sign. So rev-vdW-DF2 missed our pass mark (0.2 eV and 25%, with differences under 50% off and 85% right in sign). Trends between faces are barely tested. No measured case had a halogen, a precursor or a large ligand, or was on Mo or a compound.", "In all 26 whole reactions that were checked against tabulated enthalpies (of metal halides, carbonyls and RuO₄), all four methods put the way from the gaseous precursor to the film too far uphill, by a mean 1.6 to 1.9 eV a molecule (47% to 57% of the mean size). Their spread doesn't show this error, and how it's shared among the steps is unknown.", "That check is of clean faces. Among spectators only two values were checked, water's binding among O on Ru and CO's barrier to burning among O on Rh (with 0.44 of a layer, against the measured 0.5), and the mean absolute error was 0.18 eV (20% of the mean size) in rev-vdW-DF2, 0.33 (37%) in r²SCAN+rVV10, 0.18 (21%) in optB88-vdW and 0.27 (30%) in RPBE. These are too few for a pass.", "A lower arrangement may exist. A fragment that is no step's reactant has seldom had such a start.", "Of 161 random states and tops on covered faces, a search twice as long from another seed found one lower by over 0.1 eV for 29 (18%), by 1.12 eV at most, and only a higher one for 25. It found one for 1 of the 2 that had none.", "In 14 random cases with no spin in the narrower cells, VASP's r²SCAN+rVV10 gave the saddles' heights over their two ends within 0.008 eV of this program's on average (1.0% of their mean size), and 0.04 eV at worst."], "search": "The learned potential PET-MAD relaxed 122 starts, and then 64 changes to the lowest. Some were set aside, as it broke up (1 start). Another learned potential relaxed the lowest again. DFT relaxed 4 of the proposed structures.", "reaction": "Al(solid) + CH4(g) → AlH(CH3)*", "its_energy_eV": {"covered": {"rev-vdW-DF2": 0.05, "r²SCAN+rVV10": 0.03, "optB88-vdW": -0.09, "RPBE": 0.52, "range": "0.61 eV, 354% of their mean size (0.14 eV without RPBE)", "signs": "differ"}, "clean": {"rev-vdW-DF2": 0.0, "r²SCAN+rVV10": 0.04, "optB88-vdW": -0.22, "RPBE": 0.23}}, "rise_from_the_clean_face_eV": {"rev-vdW-DF2": 0.05, "r²SCAN+rVV10": -0.01, "optB88-vdW": 0.13, "RPBE": 0.29, "range": "0.30 eV, 250% of their mean size (0.14 eV without RPBE)", "signs": "too near zero to tell"}, "in_rev-vdW-DF2": {"bonded": "Al to 4 Al and 1 Cu; H to 1 Al", "bonded_on_the_clean_face": "Al to 3 Al; H to 1 Al", "bonds_to_the_slab_Å": {"Al1–Cu(s)": [2.46], "Al1–Al(s)": [2.68, 2.72, 2.91, 2.94], "H6–Al(s)": [1.76]}, "own_bonds_Å": {"Al1–C2": 1.99, "C2–H3": 1.1, "C2–H4": 1.1, "C2–H5": 1.1, "Al1–H6": 1.76}, "bader_charge_e": -0.05, "bader_charges_e": {"Al1": 1.53, "C2": -0.69, "H3": -0.01, "H4": -0.01, "H5": -0.01, "H6": -0.86}, "work_function_eV": {"the_layer_alone": 2.96, "with_it": 3.05}, "wavenumbers_cm-1": "51 83 109 116 176 213 511 599 633 639 1146 1178 1232 1391 1397 2921 3003 3004", "to_the_nearest_spectators_Å": ["H4–H(l) 3.47", "Al1–H(l) 3.48"], "structure_Å": "Al1 0.00 0.00 1.13; C2 -0.77 0.44 2.91; H3 -0.01 0.92 3.55; H4 -1.61 1.14 2.80; H5 -1.14 -0.46 3.42; H6 1.74 -0.13 1.37; Cu(s) -0.06 0.19 -1.32; Al(s) 2.33 0.29 -0.24; Al(s) 0.08 -2.21 -0.38; Al(s) -0.08 2.52 -0.31; Al(s) -2.50 -0.06 -0.43; H(l) -2.34 4.48 3.44; H(l) 0.45 -2.33 3.67"}, "notes": ["Some of the clean face's values are from a cell of another width."], "run_times": ["a search for a fragment's layers with the learned potential PET-MAD (245 atoms): 4,345 s on 16 vCPUs (AMD EPYC).", "anneals by molecular dynamics, and relaxations with a learned potential, and not DFT (164 atoms): 120 s on one shared H100.", "relaxations with a learned potential, and not DFT, 2 runs (164 to 170 atoms): 2 s each on one shared H100.", "rev-vdW-DF2 relaxation of a slab in our DFT code, 8 runs (164 to 170 atoms): 191 to 308 s each on 16 vCPUs (AMD EPYC).", "rev-vdW-DF2 single point on a slab in our DFT code, with a search for lower electronic states, 4 runs (164 to 170 atoms): 42 to 528 s each on 16 vCPUs (AMD EPYC, Intel Xeon).", "a search for a fragment's poses with the learned potential PET-MAD (116 atoms): 326 s on 16 vCPUs (AMD EPYC).", "a search for a fragment's poses among spectators with the learned potential PET-MAD (170 atoms): 1,004 s on 16 vCPUs (AMD EPYC).", "r²SCAN+rVV10 single point on a slab in our DFT code, with a search for lower electronic states, 2 runs (164 to 170 atoms): 241 to 453 s each on 16 vCPUs (AMD EPYC, Intel Xeon).", "optB88-vdW single point on a slab in our DFT code, with a search for lower electronic states, 2 runs (164 to 170 atoms): 101 to 267 s each on 16 vCPUs (Intel Xeon).", "RPBE single point on a slab in our DFT code, with a search for lower electronic states, 2 runs (164 to 170 atoms): 65 to 74 s each on 16 vCPUs (AMD EPYC).", "rev-vdW-DF2 force constants of an adsorbate by finite differences in our DFT code (170 atoms): 1,372 s on 16 vCPUs (Intel Xeon)."]}